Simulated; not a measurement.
{"film": "amorphous In–W–Zn oxide (In:W:Zn = 3:1:2)", "defect": "one added H", "series": "Added H atoms in amorphous In–W–Zn oxide (In:W:Zn = 3:1:2), from site to site", "method": "Plane-wave PAW DFT in our DFT code, at the one k-point (¼, ¼, ¼) and at the film's own fixed lattice. r²SCAN found the structures, with the middle of a smooth cutoff at 330 eV in the searches and then at 540 eV. HSE06, DD-PBE0 and HISS are single points at those structures, at 510 eV. DD-PBE0 has 1/ε∞ = 0.254 of exact exchange, by the film's calculated ε∞, and HISS is a double range-separated hybrid. An even number of electrons was relaxed without spin, and then tested for a lower magnetic state in r²SCAN, but in the hybrids' single points only at saddles with a narrow gap, and where W has about a fifth or more of r²SCAN's highest filled level. \"HSE06, relaxed\" is no single point, but has each structure converged again in HSE06. At each charge DFT relaxed starting structures about the site, and for a full shell that stayed there a learned potential proposed more. The lowest form at the site was taken, which needn't be the lowest in the cell. Where hops were searched, it then settled, step by step, into any lower minimum that it reaches with its electrons kept, either over less than 0.2 eV or, if that minimum is no hop away, by a way no higher than its lowest hop. Values are for the settled form unless they say otherwise. No search was made for single electrons on one or two W ions, which r²SCAN may not hold. H was searched throughout one sphere, of radius 3.5 Å about an O, so its forms lie at different places. At +1 it's a hydroxyl. At −1 it was searched as H⁻ on metal, and separately as a hydroxyl beside two electrons that metals trap within 4.2 Å of the H, and a level takes the lower of those in each method unless it says otherwise. That second search mostly began by drawing two metals together as the O between them made way, or by making room for a lone pair on any Sn, Sb or Ge. It had no learned potential, hops or settling, so how fast its form arises is unknown, and charge 0 wasn't started from it. A formation energy has the Fermi level at the conduction edge, counts O from ½O₂ and H from ½H₂ at rest, and has Kumagai and Oba's correction for a charge's images. A level (q/q′) is the Fermi level at which those charges tie. Levels are counted from the same method's conduction edge in the perfect cell, with its atoms at rest, so a negative one is in the gap and a positive one in the band. That edge is at Γ, from a 2×2×2 mesh. Electrons that spread over more than a quarter of the atoms are the band's, and give no value. Atoms' shares and charges, lengths and harmonic wavenumbers are r²SCAN's. A free energy adds the ideal gas and three modes for each atom that comes or goes, and no other change in the film's vibrations or edges. To see whether the glass itself had relaxed, each full shell's form was undone, with any missing O put back in the best of up to 25 holes. A form one hop away wasn't, and may include such a gain. It's the end of one of the lowest few hops, and others may end lower. A metal counts as bonded to O and to H within 2.65 and 2.45 Å for In, 2.55 and 2.25 Å for W and 2.5 and 2.25 Å for Zn. A bond to O is broken or made if it passes that by 0.15 Å on both sides. Coordinates are in Å from the O, the vacant site, the H or the middle of two H.", "film's_making": "The film is modelled by 6 cubic and periodic cells of 155 atoms, with no surface and no hydrogen of their own. They're fully oxidised (In at +3, W at +6, Zn at +2), so no cation dopes them, and they have no carriers. A learned potential cooled each from a melt, at 30 K/ps from 1,900 to 700 K, at no pressure. Its cations began mixed at random, and cells so small can't show whether they would separate. r²SCAN relaxed the cells to zero pressure, though a cube keeps a shear stress, mostly of 1 to 2 GPa, and aged them: it put a vacancy (neutral, and +2) or a proton at each O, or a hydride beside each metal atom, relaxed, undid that and relaxed again, and kept forms that were over 0.04 eV lower with no O–O or metal–metal bond. A wider search can still find lower ones. A sputtered or ALD film isn't made so, and its structure may differ.", "known_errors": "A random sample of defects was repeated, across some tens of amorphous oxides of In or Sn with various other cations. At the same structures, 34 r²SCAN levels differed in VASP by 0.03 eV, and 70 formation energies by 0.05 (root mean squares; 2 and 4% of the gap). From each method's conduction edge, 136 levels lay on average 0.53 eV higher in r²SCAN than in the RPA with G₀W₀'s edge, and 0.38 higher in HSE06 (20 and 14% of G₀W₀'s gap). DD-PBE0's and HISS's differed from the RPA's by 2 and 4% of it (root mean squares), though their gaps are 19 and 23% wider. None of those was a one-electron level, or that of a hydroxyl's own search. At 16 sites in ten oxides with other cations than In, Ga and Zn, about 50% more starts were added to r²SCAN's search for a hydroxyl at −1. Fourteen kept their energy within 0.05 eV. One came out 0.09 eV higher, and one 0.74 lower, which lowers its level by about a third of r²SCAN's gap. The following tests are of the same methods in amorphous In–Ga–Zn oxides. At 34 sites r²SCAN's search was repeated with twice the effort and another seed. Of their 60 forms, 49 kept their energy within 0.05 eV. Seven came out lower, by up to 0.4 eV (about 30% of r²SCAN's gap), and four higher, by up to 0.75. Forms in five compositions were relaxed again in cells eight times as large, in r²SCAN at the lower cutoff and with no new search. Some bare vacancies then gave their electrons to the band, and fell by 0.4 to 1.5 eV (30% of r²SCAN's gap or more), so the small cell can hold forms that a film wouldn't. They were all three neutral ones whose filled level lay within 0.3 eV of the conduction edge, three of 13 from there to 0.7, and seven of nine at +1 within 0.6, but none of 13 deeper forms. With electrons kept at the defect, 39 levels moved by 0.05 eV (root mean square; 4% of that gap), and 81 formation energies by 0.06, but 20 others, in which more than five atoms move over 0.5 Å, by 0.18 (15%). Those tests were made before the hydroxyl was searched at −1. With about twice the starts its energy stayed within 0.05 eV at 17 of 24 sites, fell at six, by up to 0.3 eV (about 25% of r²SCAN's gap), and rose at one, by 0.4. A site then also starts from the whole cell's other minima, which lowered about one in eight, by a median of 0.3 eV and up to 1.2. Others may be missed by as much. In cells eight times as large, 20 forms with two electrons trapped beside one H were relaxed again too. Five of the nine whose filled level lay over r²SCAN's conduction edge or within 0.3 eV of it gave them to the band, but none of 11 deeper ones. With their electrons kept, their levels moved by 0.05 eV (root mean square; 3% of r²SCAN's gap). With the hydroxyl, 13 r²SCAN levels differed in VASP by 0.02 eV (2% of the gap), and 11 lay on average 0.57 eV over the RPA's, HSE06's 0.36 over, DD-PBE0's 0.04 under and HISS's 0.06 over (19, 12, 1 and 2% of G₀W₀'s gap). The correction for images puts its whole charge at the H, which by a model of two point charges lowers its level by about 0.02 eV.", "lab_check": "Nothing that this method gives for defects in this film has been checked against measurements. Against six measured amorphous oxides with Sn or Mg, HSE06's gaps were on average 31% too narrow, and HISS's and DD-PBE0's 12 and 15% off (root mean squares). What follows is of the same method in oxides of In, Ga and Zn alone. We found no measured thermodynamic level or formation energy of this defect in an amorphous film, so those and their trends with composition are unchecked. r²SCAN and HSE06 make H a shallow donor in crystalline ZnO, In₂O₃ and β-Ga₂O₃, as H or muonium is observed to be, while DD-PBE0 and HISS put its (+1/−1) level 0.3 eV under β-Ga₂O₃'s conduction edge. In dense amorphous InGaZnO₄ each method makes the lowest H⁺ stabler than the lowest H⁻ up to the conduction edge, in all eight cells, and in HSE06 no neutral atom was stable at any of 58 sites, as measured carriers and muons imply. A hydroxyl beside two trapped electrons, which was searched after that check, is stabler than the cell's lowest H⁺ at the edge in one of them in DD-PBE0 and HISS, and in none in r²SCAN or HSE06. With no bar set, H⁻'s filled level there (at the 50 or so sites where it stood out from the valence band) was on average 27% shallower in HSE06 than a measured state that grows with H but may be OH's, and 3 to 6% deeper in HISS and DD-PBE0. Five of hydrogen's harmonic wavenumbers in crystalline ZnO and In₂O₃ were 5.3% from measured ones in r²SCAN (root mean square, with the stretches' anharmonicity taken out), which just misses our bar of 5%. HSE06's gap of amorphous InGaZnO₄ is 21% under measured ones, and DD-PBE0's and HISS's are 8 to 9% over.", "cell": {"atoms": "In30 W10 Zn20 O95", "side_Å": 12.66, "film's_density_g/cm³": 6.67}, "site": "cell 4, site 76, an O that was chosen at random, apart from its cell's others", "cell's_gap_eV": {"r²SCAN": 1.72, "HSE06": 2.75, "DD-PBE0": 3.51, "HISS": 3.64, "HSE06, relaxed": 2.79}, "calculated_static_permittivity_in_the_correction": 18.7, "charges": [{"charge": "+1", "starting_structures": "60, of which 14 went to another place or bonding", "hydrogen_is": "a hydroxyl", "hydrogen": [{"nearest_O_Å": 0.982, "next_O_Å": 1.88, "between_those_O_Å": 2.83, "nearest_O's_metals": "In at 2.15 Å (5 O), W at 2.17 Å (6 O), In at 2.63 Å (6 O)", "Bader_charge_e": 0.62}], "from_the_chosen_site_Å": 2.51, "film's_change": {"furthest_move": "Zn by 1.63 Å", "move_over_0.5_Å": "1 Zn and 1 In", "bonds_broken": "2 Zn–O", "bonds_made": "1 In–O and 2 Zn–O"}, "atoms_within_3.5_Å_xyz": "H 0.00 0.00 0.00; O -0.36 -0.72 -0.57; O 1.11 1.29 0.78; O 2.18 -0.92 -0.21; W 1.32 -1.40 -1.76; In -2.50 -0.56 -0.69; O -2.43 0.38 1.17; Zn -0.10 2.67 1.01; O 1.72 0.32 -2.37; In 2.75 1.41 -0.60; In -0.60 -3.02 0.68; In 1.76 0.64 2.61; O 0.69 -3.07 -1.04; O -0.53 1.51 -2.90", "H's_wavenumbers_cm⁻¹": [3405, 1077, 829], "formation_energy_eV": {"r²SCAN": -0.52, "HSE06": -0.23, "DD-PBE0": 0.1, "HISS": 0.12, "HSE06, relaxed": -0.21}, "of_which_the_images'_correction_in_r²SCAN_eV": 0.08, "to_add_for_a_free_energy_eV": {"for its H, against 0.05 bar of H₂": {"100 °C": 0.45}}}, {"charge": "0", "searched_without": "any start from the hydroxyl beside trapped electrons, which with one electron may be a form too, and the lowest", "starting_structures": "2, of which 1 trapped their charge elsewhere in the film and 1 gave electrons to the conduction band", "no_form": "r²SCAN found none here, and the hybrids weren't tried."}, {"charge": "−1", "searched_as": "H⁻ on metal", "starting_structures": "45, of which 11 went to another place or bonding and 1 gave electrons to the conduction band", "hydrogen_is": "H on metal", "hydrogen": [{"nearest_O_Å": 2.413, "its_metals": "In at 1.79 Å (4 O), In at 1.99 Å (5 O)", "Bader_charge_e": -0.39}], "from_the_chosen_site_Å": 2.81, "film's_change": {"furthest_move": "O by 2.07 Å", "move_over_0.5_Å": "8 O, 1 Zn and 1 W", "bonds_broken": "3 In–O and 3 Zn–O", "bonds_made": "4 In–O, 1 W–O and 1 Zn–O"}, "atoms_within_3.5_Å_xyz": "H 0.00 0.00 0.00; In -0.27 1.62 -0.72; In 1.50 -1.06 0.75; O 0.18 -2.23 -0.90; O -2.08 -0.83 0.97; Zn -1.74 -1.86 -0.65; O 0.60 -0.33 2.63; O 1.83 1.92 -0.86; O -0.02 2.60 1.20; O 2.68 -0.70 -0.96; Zn -0.28 1.40 2.71; O -0.81 1.52 -2.77", "H's_wavenumbers_cm⁻¹": [1615, 760, 617], "formation_energy_eV": {"r²SCAN": 0.5, "HSE06": 0.35, "DD-PBE0": 0.0, "HISS": 0.06, "HSE06, relaxed": 0.32}, "of_which_the_images'_correction_in_r²SCAN_eV": 0.07}, {"charge": "−1", "searched_as": "a hydroxyl beside two trapped electrons", "starting_structures": "96, of which 23 gave electrons to the conduction band, 25 went to another place or bonding and 4 trapped their charge elsewhere in the film", "hydrogen_is": "a hydroxyl", "hydrogen": [{"nearest_O_Å": 0.975, "next_O_Å": 2.1, "between_those_O_Å": 3.01, "nearest_O's_metals": "W at 2.15 Å (6 O), In at 2.19 Å (5 O)", "Bader_charge_e": 0.6}], "trapped_electrons": {"of_the_highest_filled_level": "In with 4 O has 33% (and gains 0.88 e), Zn with 4 O has 5% (and gains 0.07 e)", "closest_of_those_metals": "In–Zn at 3.17 Å, against 3.47 in the perfect film"}, "from_the_chosen_site_Å": 2.42, "film's_change": {"furthest_move": "Zn by 1.73 Å", "move_over_0.5_Å": "2 Zn, 6 O, 1 In and 1 W", "bonds_broken": "3 In–O and 4 Zn–O", "bonds_made": "3 In–O, 1 W–O and 3 Zn–O"}, "atoms_within_3.5_Å_xyz": "H 0.00 0.00 0.00; O -0.30 -0.61 -0.70; O 1.35 1.31 0.92; O 2.27 -0.94 -0.04; O -2.10 0.45 1.28; In -2.48 -0.63 -0.45; W 1.47 -1.42 -1.62; O 1.92 0.34 -2.25; Zn 0.20 2.73 1.16; O -0.38 1.51 -2.83; In 2.91 1.48 -0.51; O 0.87 -3.07 -0.95; O -2.86 1.50 -1.05; In -0.68 -3.30 0.77; In 2.11 0.59 2.68", "H's_wavenumbers_cm⁻¹": [3567, 1032, 648], "trapped_electrons'_Kohn–Sham_level_eV": {"r²SCAN": -0.56, "HSE06": -1.07, "DD-PBE0": -1.76, "HISS": -1.46, "HSE06, relaxed": -1.18}, "formation_energy_eV": {"r²SCAN": 0.28, "HSE06": 0.14, "DD-PBE0": -0.19, "HISS": 0.06, "HSE06, relaxed": 0.11}, "of_which_the_images'_correction_in_r²SCAN_eV": 0.05, "relaxed_at_+1,_in_r²SCAN_at_the_lower_cutoff": {"over_the_form_given_at_+1_eV": 0.7, "film's_furthest_atom_from_its_first_place_Å": 1.73}}], "level_(+1/−1)_from_the_conduction_edge_eV": {"r²SCAN": 0.4, "HSE06": 0.19, "DD-PBE0": -0.14, "HISS": -0.03, "HSE06, relaxed": 0.16}, "that_level_with_each_form_at_−1_eV": {"searched as H⁻ on metal": {"r²SCAN": 0.51, "HSE06": 0.29, "DD-PBE0": -0.05, "HISS": -0.03, "HSE06, relaxed": 0.26}, "searched as a hydroxyl beside two trapped electrons": {"r²SCAN": 0.4, "HSE06": 0.19, "DD-PBE0": -0.14, "HISS": -0.03, "HSE06, relaxed": 0.16}}, "stable_charge_at_the_conduction_edge,_before_any_hop": {"r²SCAN": "+1", "HSE06": "+1", "DD-PBE0": "−1", "HSE06, relaxed": "+1"}, "those_methods_agree_on_it": false, "notes": ["At charge +1, the film doesn't go back once the defect is undone, but in r²SCAN stays 0.11 eV over where it began.", "In the first form at −1, the film doesn't go back once the defect is undone, but in r²SCAN stays 0.69 eV over where it began.", "In the second form at −1, the film doesn't go back once the defect is undone, but in r²SCAN stays 0.79 eV over where it began."], "note_on_the_runs": "A run of rough relaxations has up to four, with the time of all and the steps of the longest.", "run_times": ["rough r²SCAN relaxations of a search, in our DFT code, 60 runs (155 to 156 atoms): 104 to 1,924 s each on 4 vCPUs (AMD EPYC, Intel Xeon).", "relaxations with a learned potential, and not DFT, 2 runs (156 atoms): 8 to 9 s each on one shared H100.", "r²SCAN relaxation and single point, in our DFT code, 7 runs (155 to 156 atoms): 259 to 656 s each on 8 vCPUs (AMD EPYC, Intel Xeon).", "single points in HSE06, DD-PBE0, HISS, with the search for lower states, in our DFT code, 3 runs (155 to 156 atoms): 43 to 73 s each on one H100.", "HSE06 relaxation and single point, in our DFT code, 4 runs (155 to 156 atoms): 24 to 38 s each on one H100.", "r²SCAN force constants by finite differences, in our DFT code, 3 runs (156 atoms): 231 to 439 s each on 8 vCPUs (AMD EPYC).", "single points in HSE06, DD-PBE0, HISS, with the search for lower states, in our DFT code (156 atoms): 1,991 s on 16 vCPUs (Intel Xeon).", "the molecule H₂ in each method, in our DFT code (2 atoms): 42 s on one H200.", "single points in r²SCAN, HSE06, DD-PBE0, HISS, with the search for lower states, in our DFT code (155 atoms): 113 s on one H100.", "single points in HSE06, with the search for lower states, in our DFT code (155 atoms): 47 s on one H100."]}